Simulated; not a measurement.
{"property": "core-level binding energies and their shifts (XPS)", "surface": "bare bixbyite In₂O₃(111)", "species": "H2O2 (hydrogen peroxide), after a reaction on the surface. It is split into HO2 (bonded to the surface's In) and H (bonded to the surface's O). Within the adsorbate 1 O–H bond opened.", "structure_from": "r²SCAN+rVV10 in our DFT code relaxed it, after a search with a learned potential. That search was for the whole adsorbate and met this product on the way, so other products may lie lower, and the barrier to it wasn't calculated. In that functional it lies at -2.24 eV from the clean slab and the free adsorbate.", "series": ["Core levels of the products of the adsorption of oxidants on bare bixbyite In₂O₃(111), changing the oxidant", "Core levels of the products of the adsorption of H2O2 on bare oxides, changing the oxide", "Core levels of the products of the adsorption of H2O2 on bixbyite In₂O₃(111), changing how the surface is ended"], "slab": "The slab was cut from the bulk crystal, with 3 trilayers, of which the lowest is held. Its back is bare and relaxed. Here its cell has 74 O, 48 In and 2 H in all, on 1.78 nm², which makes 0.56 of the added species per nm².", "definition": "A binding energy is the energy that takes one electron out of that atom's core shell, with the other electrons relaxed and the nuclei held, as in the main line of an X-ray photoelectron spectrum (XPS). It counts from the clean face's vacuum level, with the substrate's own lines held where they are on the clean face, as spectra are aligned in practice. A measured spectrum counts from the sample's Fermi level, and so lies several eV lower, so it's the distances between the lines here, the substrate's included, that compare with one. A shift is this line less the other, so that a positive one is a higher binding energy. Its initial-state part is the change in the depth of the shell's Kohn–Sham level without a hole, and its final-state part is the rest, which is negative where the hole is better screened. Satellites, multiplets and vibrations are left out.", "method": "Plane-wave PAW DFT in VASP 6.6.1, in r²SCAN, HSE06 and PBEsol, all on that one structure, with a cutoff of 450 eV, real-space projectors, Gaussian smearing of 0.05 eV, the Γ point, and the Coulomb kernel cut off across the vacuum. The PAW files are O, In_d and H. Each energy is the difference of two self-consistent total energies, with and without the hole (ΔSCF). The hole is spherical and has no spin, and the rest of the core is frozen. The runs have no spin. The electron leaves the slab. Our own classical correction turns the thin slab, with a hole in every cell, into a thick solid with one hole. It treats the hole as a charge in a layered dielectric (after Komsa and Pasquarello, Phys. Rev. Lett. 110, 095505, 2013), whose permittivity is the slab's own answer to a field in r²SCAN. With a hole the bands' fillings are held, with few or no empty bands, so VASP's warnings of too few bands and of their order are expected. The energy is minimised until a step gains under 3 meV, or for at most 16 steps (twice, if those still gain over 30), in PBEsol from the ground state's orbitals, and then in each other functional from the last one's. That aims at the state which grows out of the ground state, though where the hole pulls an empty level down, electrons can drift into it. Charges are Bader's, from critic2, and count the hole's own. They're only a rough guide to a shift, since a hole makes its atom's basin swell, and the border between two atoms of one element moves easily. So a species' gain of Bader electrons overstates what the hole draws from the slab, most of all where its atom is bonded to the surface. A bond here is a distance within about 0.4 Å of the sum of two covalent radii.", "scale": "The calculation gives only differences, so each functional is made to match one measured line of each element, which no shift depends on: O 1s at 539.9 eV in H2O gas (as given by Ozaki et al., 2016); In 3d5/2 at 443.9 eV from the Fermi level in indium (as given by the X-Ray Data Booklet), with HSE06 made to match r²SCAN on InMe3 gas instead. ", "known_errors": "Our lab check was on OH, water and small molecules on oxides, half of them on TiO₂. r²SCAN missed 14 measured shifts between two lines of one element in one sample by 0.30 eV on average, or 11% of their mean size (HSE06 by 0.31 eV and PBEsol by 0.29 eV), and by 1.1 at most, and had the right sign in 14 of the 14 of 0.2 eV or more. It missed 4 distances between lines of unlike elements by 0.34 eV on average, or 0.16% (HSE06 by 0.26 eV and PBEsol by 0.53 eV), and by 0.5 at most. That met our own marks. The scale of In is set in a metallic crystal, and carries over to other materials less well. On such scales r²SCAN's binding energies of gases were off from measurements by -0.1 to +0.1 eV for Sn, -1.2 to -0.3 eV for Ti, -1.1 to -0.3 eV for Cr, +0.3 to +0.4 eV for Fe and +0.2 to +0.9 eV for Co (at most 0.3%), and no other element was tested. A distance between such a line and another element's has that error too, and shifts between like compounds should be surer. On the molecules by which we chose the PAW files, r²SCAN's shifts differed on average from those of all-electron PySCF, whose whole core relaxes, by 0.03 eV for O (2%; 8 molecules; 0.05 eV in the final-state part alone) and 0.04 eV for In (2%; 3 molecules; 0.08 eV in the final-state part alone). In tests on a few insulators and semiconductors, a line moved by 0.03 eV on average and 0.16 at most with the holes twice as far apart, at the same coverage (21 holes, in PBEsol); by 0.03 eV on average and 0.10 at most with a thicker slab (9 holes, in PBEsol); by 0.01 eV on average and 0.08 at most with a finer k-mesh (15 holes, in PBEsol); by 0.03 eV on average and 0.13 at most with a cutoff of 600 eV and exact projectors (9 holes, in r²SCAN). Between our thin slabs of one compound, the distance of the substrate's own lines from each other varies by up to about 0.4 eV (0.7 in SrTiO₃). No shift of a surface species from a free molecule was checked against measurements, and such a one also has the error of the face's vacuum level. The lines are for this coverage, and include the field of the species in the other cells. In three PBEsol tests outside metals, a quarter of the coverage moved a line by 0.14 to 0.37 eV, or 14 to 27% of the species' change to the vacuum level. A line also depends on its structure: bonds 0.02 Å shorter moved one molecule's Hf 4f by 0.22 eV.", "substrate": {"about": "Its own lines are of a hole on one atom near the clean slab's middle, which is only 4 Å under its outermost atoms, moved by their initial-state shifts to the mean of that element's atoms there.", "binding_energy_eV": {"In 3d5/2": {"r²SCAN": 449.37, "HSE06": 449.38, "PBEsol": 449.3}, "O 1s": {"r²SCAN": 534.94, "HSE06": 534.9, "PBEsol": 535.11}}, "standard_deviation_of_those_atoms'_levels_in_r²SCAN_eV": {"In": 0.1, "O": 0.14}, "electronic_permittivity_in_the_slab's_middle_in_r²SCAN": 4.5, "change_of_the_vacuum_level_from_the_clean_face's_in_r²SCAN_eV": -0.35}, "lines": [{"line": "O 1s", "atom": "O1", "which_is": "O in HO2, bonded to O, and to 2 In of the surface", "atoms_like_it_with_itself": 1, "bond_lengths_ang": {"O": [1.47], "surface In": [2.32, 2.4]}, "height_over_the_clean_face's_outermost_heavy_atom_ang": 0.4, "doubt": "Its energy was slow to settle, probably as electrons drifted into a level that the hole pulls down. So every functional's value may include some or all of that transfer, and a measured line may be split, or lie higher. ", "binding_energy_eV": {"r²SCAN": 537.28, "HSE06": 537.43, "PBEsol": 537.31}, "shifts": [{"from": "the substrate's own line", "eV": {"r²SCAN": 2.34, "HSE06": 2.53, "PBEsol": 2.2}, "initial-state_part_in_r²SCAN_eV": 1.46, "final-state_part_in_r²SCAN_eV": 0.88}, {"from": "free H2O2's O bonded to H and O", "eV": {"r²SCAN": -3.6, "HSE06": -3.46, "PBEsol": -3.66}, "initial-state_part_in_r²SCAN_eV": -0.37, "final-state_part_in_r²SCAN_eV": -3.23}], "in_r²SCAN": {"bader_charge_without_and_with_the_hole_e": [-0.61, -0.33], "species'_gain_of_bader_electrons_with_the_hole": 0.44, "correction_for_the_hole's_images_already_included_eV": 1.73}}, {"line": "O 1s", "atom": "O2", "which_is": "O in HO2, bonded to H and O, and to In of the surface", "atoms_like_it_with_itself": 1, "bond_lengths_ang": {"H": [0.97], "O": [1.47], "surface In": [2.37]}, "height_over_the_clean_face's_outermost_heavy_atom_ang": 0.7, "doubt": "Its energy was slow to settle, probably as electrons drifted into a level that the hole pulls down. So every functional's value may include some or all of that transfer, and a measured line may be split, or lie higher. ", "binding_energy_eV": {"r²SCAN": 539.21, "HSE06": 539.28, "PBEsol": 539.19}, "shifts": [{"from": "the substrate's own line", "eV": {"r²SCAN": 4.27, "HSE06": 4.38, "PBEsol": 4.08}, "initial-state_part_in_r²SCAN_eV": 2.94, "final-state_part_in_r²SCAN_eV": 1.33}, {"from": "free H2O2's O bonded to H and O", "eV": {"r²SCAN": -1.67, "HSE06": -1.62, "PBEsol": -1.78}, "initial-state_part_in_r²SCAN_eV": 1.11, "final-state_part_in_r²SCAN_eV": -2.78}], "in_r²SCAN": {"bader_charge_without_and_with_the_hole_e": [-0.74, -0.5], "species'_gain_of_bader_electrons_with_the_hole": 0.38, "correction_for_the_hole's_images_already_included_eV": 1.76}}, {"line": "In 3d5/2", "atom": "In3", "which_is": "surface In bonded to 5 O, and to O of the species", "atoms_like_it_with_itself": 3, "bond_lengths_ang": {"O": [2.13, 2.16, 2.2, 2.25, 2.26], "species O": [2.4]}, "height_over_the_clean_face's_outermost_heavy_atom_ang": -1.0, "binding_energy_eV": {"r²SCAN": 449.59, "HSE06": 449.62, "PBEsol": 449.49}, "shifts": [{"from": "the substrate's own line", "eV": {"r²SCAN": 0.22, "HSE06": 0.24, "PBEsol": 0.2}, "initial-state_part_in_r²SCAN_eV": 0.1, "final-state_part_in_r²SCAN_eV": 0.12}], "in_r²SCAN": {"bader_charge_without_and_with_the_hole_e": [1.94, 2.35], "range_of_the_like_atoms'_initial-state_shifts_from_this_one_eV": [-0.08, 0.15], "correction_for_the_hole's_images_already_included_eV": 1.63}}, {"line": "O 1s", "atom": "O4", "which_is": "surface O bonded to H and 3 In", "atoms_like_it_with_itself": 1, "bond_lengths_ang": {"H": [0.96], "In": [2.31, 2.32, 2.35]}, "height_over_the_clean_face's_outermost_heavy_atom_ang": 0.1, "binding_energy_eV": {"r²SCAN": 537.15, "HSE06": 537.1, "PBEsol": 537.14}, "shifts": [{"from": "the substrate's own line", "eV": {"r²SCAN": 2.21, "HSE06": 2.2, "PBEsol": 2.04}, "initial-state_part_in_r²SCAN_eV": 1.05, "final-state_part_in_r²SCAN_eV": 1.16}], "in_r²SCAN": {"bader_charge_without_and_with_the_hole_e": [-1.32, -0.87], "correction_for_the_hole's_images_already_included_eV": 1.73}}], "agreement_of_the_functionals": {"shifts_whose_sign_they_agree_on": 6, "shifts_whose_sign_they_disagree_on": 0, "their_mean_span": "0.20 eV, or 8% of the shifts' mean size"}, "clean_face's_top_atoms'_binding_energies_in_r²SCAN_eV": ["O bonded to 3 In, 0.0 Å deep: 534.11", "In bonded to 6 O, 0.8 Å deep: 448.85", "In bonded to 6 O, 1.1 Å deep: 449.18", "In bonded to 5 O, 0.9 Å deep: 449.55", "O bonded to 4 In, 1.8 Å deep: 534.76", "O bonded to 3 In, 0.4 Å deep: 534.51", "O bonded to 3 In, 0.5 Å deep: 534.94"], "structure": {"about": "In Å, with z along the outward normal. The atoms with lines are numbered, and the rest of the species and the slab's nearest atoms follow.", "cell_ang": [[14.324, 0.0, 0.0], [-7.162, 12.405, 0.0], [0.0, 0.0, 20.0]], "atoms": ["O1 0.00 0.00 0.00", "O2 -1.25 0.71 0.33", "In3 1.42 1.31 -1.42", "O4 -2.12 -2.81 -0.28", "H -1.64 0.13 0.99", "H -2.24 -2.88 0.68", "O 1.66 3.37 -0.94", "O 1.20 -0.69 -2.21", "O 3.36 0.44 -0.88", "O 1.67 1.63 -3.63", "O -0.60 2.17 -1.96", "In -0.25 -1.91 -1.29", "In -2.12 -4.88 -1.32", "In -3.76 -1.81 -1.63", "In -2.43 1.19 -1.67", "O -1.86 -0.88 -2.24", "O -0.54 -3.80 -2.39", "O -3.69 -3.82 -2.47", "O -4.11 0.15 -0.90", "In -0.04 4.26 -1.77", "In 3.06 -1.62 -1.31", "In 1.69 -0.52 -4.24", "O 1.54 -2.96 -0.71", "In -0.39 2.09 -4.23", "O -3.87 -5.76 -0.45", "O -5.56 -2.58 -0.78", "O -0.45 -5.86 -0.43"]}, "run_times": ["the ground state of a slab in VASP, in PBEsol and then r²SCAN and then HSE06, with its answer to a field (124 atoms): 4,059 s on 16 vCPUs (Intel Xeon).", "a core hole of a slab in VASP, in PBEsol and then r²SCAN and then HSE06, 4 runs (124 atoms): 1,864 to 3,484 s each on 16 vCPUs (AMD EPYC, Intel Xeon)."]}